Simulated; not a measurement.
{"formula": "Cs2NaGdF6", "space_group": "Fm-3m", "property": "magnetocrystalline anisotropy and orbital moments", "method": {"name": "r²SCAN with spin–orbit coupling, by second variation with a local stand-in for r²SCAN's exchange–correlation kernel in the spins' response", "program": "dft", "known_error": "We haven't tested its orbital moments against measurements."}, "notes": ["These values belong to the calculated collinear order, which may well not be the real one, and another order would have others.", "The crystal and its order are cubic, so to second order in the coupling no direction is favoured. The fourth-order constant that is left isn't calculated.", "Orbital moments are means over a site's atoms, within atomic spheres, in second variation, and positive where parallel to the atom's spin.", "The finest k-mesh has 64 points, with 110 empty bands and a smearing of 0.05 eV.", "The remaining notes are on the crystal's structure and ground state.", "The gap of a halide in r²SCAN is typically 25 to 35% too narrow, by our tests.", "r²SCAN can choose the wrong magnetic order, or give one to a crystal that really has none."], "caution": "The crystal's structure or ground state is in some doubt; see the notes after the results.", "structure": {"cell": {"a": 9.088}, "sites": [["Cs", "8c", 0.25, 0.25, 0.25], ["Na", "4a", 0, 0, 0], ["Gd", "4b", 0.5, 0.5, 0.5], ["F", "24e", 0.2559, 0, 0]], "relaxed_in": "r²SCAN", "starting_structure": "a calculated one from the Open Quantum Materials Database"}, "values": {"anisotropy_constant_MJ_per_m3": null, "spin_magnetisation_T": 0.43, "orbital_moments_μB": {"spins along a": {"Gd": 0.012}}}, "ground_state": {"method": "r²SCAN", "program": "dft", "energy_above_hull_meV_per_atom": 0, "magnetic_order": "ferromagnetic", "kind_of_order_is_decided_in_this_method": false}, "notes_on_the_results": {"notes": ["Spin–orbit coupling is added to the collinear state by second variation. In r²SCAN the spin moments within atomic spheres are Gd 6.83 μB. Without spin–orbit coupling, and on a rough k-mesh, the gap is about 6.3 eV.", "The remaining notes are on the crystal's structure and ground state.", "The magnetic order is undecided, since the lowest states are too close to rank with confidence."]}, "run_times": {"this_property": ["r²SCAN single point with force-theorem magnetic anisotropy (10 atoms, 4×4×4 k-mesh, spin-polarised): 39 s on 4 vCPUs (Intel Xeon)."]}}